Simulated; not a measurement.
{"formula": "ScAu", "space_group": "Pm-3m", "property": "relaxed structure and ground state", "method": {"name": "PBEsol", "program": "VASP 6.6.1", "in_general": "The crystal is relaxed with density functional theory in VASP, a plane-wave PAW code, using PBEsol, a GGA functional, with spin. DFT starts from a learned potential's guess (PET-MAD or PET-OMat) where that lies near the starting structure, and from the starting structure too where the guess goes far. A few collinear magnetic orders are tried wherever a moment survives, and the relaxation keeps the starting symmetry unless such an order lowers it. All this is at 0 K, for perfectly ordered crystals, without zero-point energy, spin–orbit coupling, a Hubbard U or long-range dispersion forces. VASP gives the energies, forces and stresses, and our own optimiser moves the atoms and the cell, with the stress corrected for the finite cutoff."}, "structure": {"cell": {"a": 3.355}, "sites": [["Sc", "1a", 0, 0, 0], ["Au", "1b", 0.5, 0.5, 0.5]], "relaxed_in": "PBEsol", "starting_structure": "a measured one from the Crystallography Open Database", "before_relaxation": {"space_group": "Pm-3m", "cell": {"a": 3.37}, "sites": [["Sc", "1a", 0, 0, 0], ["Au", "1b", 0.5, 0.5, 0.5]]}}, "values": {"volume_Å3_per_atom": 18.89, "density_g_per_cm3": 10.63, "formation_energy_eV_per_atom": -0.828, "band_gap_eV": 0.0, "magnetic_order": "none"}, "measured": ["Measured at an unlisted temperature: a = 3.370 Å (Transactions of the Metallurgical Society of AIME 224, 1082, 1962; COD 1510291). The relaxed volume is 1.3% smaller."], "notes_on_the_results": {"notes": ["Relaxed ScAu: space group Pm-3m, 2 atoms in the primitive cell, 18.89 Å³ per atom, 10.63 g/cm³", "Neighbours: Sc has 8 Au at 2.91 Å and 6 Sc at 3.36 Å. Au has 8 Sc at 2.91 Å and 6 Au at 3.36 Å.", "Formation energy: −0.828 eV per atom, from hcp Sc (space group P6_3/mmc) and fcc Au (space group Fm-3m).", "Magnetism: no moments. No lower state came from starting with parallel or opposed spins.", "Band gap (PBEsol): none, so it is a metal. The density of states at the Fermi level, averaged over about 0.1 eV, is 0.74 per eV per atom."]}, "run_times": {"this_calculation": ["VASP, PBEsol single point, 7 runs (light settings): from 6 s (2 atoms, 11×11×11 k-mesh) to 28 s (4 atoms, 512 k-points, spin-polarised) on 16 vCPUs, summing to 1.9 min.", "The learned potential PET-OMat, finite-difference Hessian to precondition DFT's relaxation, 2 runs (2 atoms): 9 to 11 s each on 4 vCPUs (AMD EPYC).", "VASP, PBEsol relaxation, 2 runs (2 atoms, 3 steps): 32 s (1,372 k-points) and 49 s (2,916 k-points) on 16 vCPUs.", "VASP, PBEsol single point with band energies (2 atoms, 1,372 k-points, bands at 118 k-points): 13 s on 16 vCPUs (Intel Xeon).", "Together these used 57 vCPU-minutes."]}}